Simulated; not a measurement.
{"formula": "Ag3SnP7", "space_group": "P2_1/m", "property": "spin–orbit splittings at the band edges", "method": {"name": "r²SCAN with spin–orbit coupling", "program": "dft", "known_error": "In our tests on 11 semiconductors with no atom heavier than tellurium, r²SCAN's split-off energies were typically 5% under the measured ones (in Carrier and Wei, arXiv:cond-mat/0403409), while its gaps are usually too narrow, and its spin splittings have had only one test against measurement (Sakano et al., arXiv:1205.3005)."}, "notes": ["The bands, and so the gap, were made self-consistent with spin–orbit coupling, with no atom moved.", "The crystal has an inversion, which with time reversal keeps every level twofold, so no band's spins are split.", "Coordinates of k are in the reciprocal axes of the conventional cell."], "values": {"r²SCAN_gap_without_the_coupling_eV": 0.71, "r²SCAN_gap_with_the_coupling_eV": 0.71, "valence_top_at": "near k = (0.54, 0, −0.37)", "conduction_bottom_at": "near k = (0.2, 0.01, 0.42)", "valence_spin_splitting_meV": 0, "valence_spin_splitting_coefficient_α_eV_Å": 0, "conduction_spin_splitting_meV": 0, "conduction_spin_splitting_coefficient_α_eV_Å": 0}, "structure": {"cell": {"a": 6.387, "b": 11.139, "c": 6.539, "beta": 108.28}, "sites": [["Ag", "2e", 0.0745, 0.25, 0.3252], ["Ag", "4f", 0.3084, 0.6033, 0.684], ["Sn", "2e", 0.6922, 0.25, 0.9569], ["P", "2e", 0.2695, 0.25, 0.7257], ["P", "4f", 0.1664, 0.081, 0.8412], ["P", "4f", 0.1958, 0.5901, 0.2833], ["P", "4f", 0.2788, 0.0888, 0.195]], "relaxed_in": "r²SCAN", "starting_structure": "a measured one from the Crystallography Open Database"}, "ground_state": {"method": "r²SCAN", "program": "dft", "energy_above_hull_meV_per_atom": 0, "magnetic_order": "none"}, "notes_on_the_results": {"notes": ["Without the coupling, neither edge is a threefold level that lies clear of the other bands, so no split-off energy is given.", "The remaining notes are on the crystal's structure and ground state.", "At its size, the gap in r²SCAN is typically 20 to 40% too narrow, by our tests, and can be under half the real one."]}, "run_times": {"this_property": ["r²SCAN+SOC single point with band energies (22 atoms, 40 k-points, with a search for the band edges over many further k-points): 32 s on 16 vCPUs (AMD EPYC)."]}}